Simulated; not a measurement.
{"formula": "Rb2Pb2Ti2O7", "space_group": "P-3m1", "property": "electric field gradients and quadrupole couplings", "method": {"name": "r²SCAN", "program": "dft", "known_error": "In our tests on 74 crystals, 83 quadrupole couplings of various elements lay typically 10% from the measured ones, and within 25% four times in five, though small ones can be far off."}, "notes": ["The gradients are for atoms at rest. Vzz is the tensor's principal value of largest size. A coupling is the size of eQVzz/h, for the isotope's tabulated quadrupole moment Q (Stone, IAEA, INDC(NDS)-0833, 2021). A site's number counts its element's sites in the structure's order.", "Spin–orbit coupling is left out, which can move the gradients at and beside Pb. In our tests it moved some heavy elements' by next to nothing, and Bi's in Bi₂Se₃ by over half.", "We haven't compared a gradient at Pb with measurement, so the known error doesn't cover it.", "The remaining notes are on the crystal's structure and ground state.", "In a wide-gap oxide of Ti, V, Nb, Ta, Mo or W, the gap in r²SCAN is typically 0 to 15% below the measured edge of absorption, by our tests.", "With spin–orbit coupling a gap in r²SCAN is usually too narrow, so it needn't be nearer the real one than the gap without."], "structure": {"cell": {"a": 6.017, "c": 8.226}, "sites": [["Rb", "2d", "1/3", "2/3", 0.413], ["Pb", "2d", "1/3", "2/3", 0.8672], ["Ti", "2c", 0, 0, 0.2243], ["O", "1a", 0, 0, 0], ["O", "6i", 0.1648, 0.8352, 0.7072]], "relaxed_in": "r²SCAN", "starting_structure": "a guess, made by putting other elements into another crystal's structure, and relaxing or resizing it with learned potentials"}, "values": {"sites": {"Rb": {"Vzz_1e21_V_per_m2": 1.46, "asymmetry": 0.0, "isotope": "87Rb", "quadrupole_coupling_size_MHz": 4.71, "highest_NQR_line_MHz": 2.35}, "Pb": {"Vzz_1e21_V_per_m2": -38.5, "asymmetry": 0.0}, "Ti": {"Vzz_1e21_V_per_m2": 3.39, "asymmetry": 0.0, "Vzz_axis": "along c (towards a neighbouring O)", "isotope": "49Ti", "quadrupole_coupling_size_MHz": 20.3, "highest_NQR_line_MHz": 4.34}, "O1": {"Vzz_1e21_V_per_m2": 1.0, "asymmetry": 0.0, "isotope": "17O", "quadrupole_coupling_size_MHz": 0.619, "highest_NQR_line_MHz": 0.186}, "O2": {"Vzz_1e21_V_per_m2": 4.52, "asymmetry": 0.04, "isotope": "17O", "quadrupole_coupling_size_MHz": 2.8, "highest_NQR_line_MHz": 0.839}}}, "ground_state": {"method": "r²SCAN", "program": "dft", "energy_above_hull_meV_per_atom": 0, "magnetic_order": "none"}, "run_times": {"this_property": ["r²SCAN single point with electric field gradients (13 atoms, 144 k-points): 21 s on 4 vCPUs (Intel Xeon)."]}}